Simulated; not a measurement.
{"formula": "Y7Pt3", "space_group": "P6_3mc", "property": "relaxed structure and formation energy", "method": {"name": "r²SCAN", "program": "dft", "known_error": "On alloys and other crystals with few anions or none in our tests, it missed measured formation enthalpies by 0.05 eV per atom and volumes by 1.5% on average."}, "notes": ["A learned potential took the relaxation's first steps, and DFT finished it. No distortion of lower symmetry was looked for, except any that an order of spins or orbitals brings, so the crystal may be unstable against one.", "The values with spin–orbit coupling rest on a further run, with no atom moved and the spins started along c. All the others leave it out.", "The hull is built from a list of measured and predicted phases of these elements, in the same method. Most of those were relaxed by a learned potential and then loosely by DFT, which in a few left the potential's cell as it was.", "In our tests the cohesive energies of 22 transition metals missed by 0.4 eV per atom on average, and a compound carries its elements' errors in proportion.", "The states at the Fermi level are averaged over about 0.1 eV.", "A label such as Y1 counts that element's sites, in the structure's order.", "The formation energy is relative to hcp Y (ferromagnetic in r²SCAN, unlike the real metal; the moments lower it by about 40 meV per atom) and fcc Pt.", "Our list of phases has no other structure of this formula, so none was compared.", "r²SCAN can give a metal moments that are too large, or that the real one lacks, and can choose the wrong order."], "structure": {"cell": {"a": 9.905, "c": 6.345}, "sites": [["Y", "2b", "1/3", "2/3", 0], ["Y", "6c", 0.1267, 0.8733, 0.1863], ["Y", "6c", 0.4605, 0.5395, 0.5104], ["Pt", "6c", 0.1895, 0.8105, 0.7676]], "relaxed_in": "r²SCAN", "before_relaxation": {"source": "a calculated one from the Materials Project", "space_group": "P6_3mc", "cell": {"a": 9.95, "c": 6.309}, "sites": [["Y", "2b", "1/3", "2/3", 0], ["Y", "6c", 0.1278, 0.8722, 0.1952], ["Y", "6c", 0.461, 0.539, 0.508], ["Pt", "6c", 0.1894, 0.8106, 0.7656]]}}, "values": {"formation_energy_eV_per_atom": -0.886, "energy_above_hull_meV_per_atom": 15, "cohesive_energy_eV_per_atom": 5.47, "band_gap_eV": 0.0, "states_at_fermi_level_per_eV_per_atom": 1.13, "unenhanced_sommerfeld_coefficient_mJ_per_K2_per_mol_of_atoms": 2.66, "density_g_per_cm3": 7.44, "volume_Å3_per_atom": 26.95, "magnetic_order": "ferromagnetic", "kind_of_order_is_decided_in_this_method": true, "net_moment_μB_per_formula_unit": 2.51, "formation_energy_with_spin_orbit_eV_per_atom": -0.879, "band_gap_with_spin_orbit_eV": 0.0, "states_at_fermi_level_with_spin_orbit_per_eV_per_atom": 1.1, "dimensions_of_bonding": 3, "is_polar": true, "nearest_neighbours_Å": {"Y–Pt": 2.85}, "neighbours": {"Y1": "3 Pt at 2.87 Å and 12 Y at 3.54 to 3.90 Å", "Y2": "3 Pt (1 at 2.87 and 2 at 2.91 Å) and 11 Y at 3.71 to 3.85 Å [1 more Pt at 3.84 Å]", "Y3": "4 Pt (2 at 2.85 and 2 at 3.50 Å, the nearest two 97° apart) and 11 Y at 3.45 to 3.90 Å", "Pt": "8 Y (6 at 2.85 to 2.91 and 2 at 3.50 Å)"}, "lowest_mixture_of_other_formulas": [{"formula": "Y2Pt", "space_group": "Pnma", "share_of_atoms": 0.6, "formation_energy_eV_per_atom": -0.998, "structure_is_from": "the Materials Project"}, {"formula": "Y3Pt", "space_group": "Pnma", "share_of_atoms": 0.4, "formation_energy_eV_per_atom": -0.756, "structure_is_from": "the Materials Project"}], "energy_above_that_mixture_meV_per_atom": 15}, "measured": ["Measured: band gap 0 eV (D10_2, a metal, no gap)."], "notes_on_the_results": {"notes": ["The relaxed crystal is itself among the listed phases, one from the Materials Project, and the Materials Project or the COD lists a sample in its space group."]}, "run_times": {"relaxation_and_ground_state": ["r²SCAN single point, 2 runs (20 atoms): 43 s (96 k-points, light settings) and 1.9 min (36 k-points, spin-polarised) on 4 vCPUs (Intel Xeon).", "r²SCAN single point, 7 runs (spin-polarised): from 85 s (20 atoms, 96 k-points, light settings) to 19 min (40 atoms, 108 k-points) on 16 vCPUs, summing to 46 min.", "r²SCAN relaxation, 2 runs (spin-polarised): 5.3 min (20 atoms, 96 k-points, 7 steps) and 26 min (40 atoms, 40 k-points, 6 steps) on 16 vCPUs (Intel Xeon).", "r²SCAN single point with band energies (20 atoms, 200 k-points, bands at 72 k-points, spin-polarised): 3.5 min on 16 vCPUs (Intel Xeon).", "r²SCAN single point with density of states (20 atoms, 45 k-points, 360-point k-mesh for the density of states, spin-polarised): 93 s on 16 vCPUs (Intel Xeon).", "r²SCAN+SOC single point with density of states (20 atoms, 45 k-points, 360-point k-mesh for the density of states): 6.9 min on 16 vCPUs (Intel Xeon).", "Together these used 24 vCPU-hours."]}}